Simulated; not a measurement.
{"material": "amorphous B₀.₈Ba₀.₂O₁.₄ on monolayer WSe₂", "family": "amorphous insulators on monolayer channels", "design": {"channel": "WSe2", "host": "B", "guest": "Ba", "share": 0.2, "nitrogen": 0}, "what": "one cell of amorphous B₀.₈Ba₀.₂O₁.₄", "formula": "Ba10B40O70", "method": "Quenched from the melt with the learned potential PET-MAD, which also gave the vibrations, and relaxed with its cell in r²SCAN (our DFT code). The gap with vibrations is from one snapshot, so its difference from the gap at rest is noisy. A gap is at Γ. It passes over one filled level for every 20 anions, and up to as many empty ones that are spread over fewer than ten atoms. The optical permittivity is from r²SCAN in VASP.", "check_against_measurements": {"summary": "This method failed its check, against 20 barriers for holes by photoemission on MoS₂ and WS₂ of one or more layers. A change of insulator was 1.31 eV off (root mean square), where 0.5 was allowed and predicting no change gives 1.28. The values were 1.0 eV off, and the worst, one each of TiO₂ and ZnO, 2.5 eV. Three changes of channel on silica were 0.95 eV off, against 0.57. Six conduction edges by internal photoemission were from 0.4 eV too low to 1.4 eV too high. These figures are from before hydrogen was tethered to the anions in the melt. The channel's gap, which the barrier for electrons subtracts, is unchecked, as are the density, the permittivity and the bonds.", "properties": {}}, "caveats": ["By our own rule, a cell is partly crystallised if its cations' strongest Bragg peak is over half a perfect crystal's. Glassy ones have 0.15 to 0.4 of it, and some lie between.", "The hybrid's gaps of these glasses can miss those of real films by about 2 eV either way. Silica's is 9.9 eV against a measured 8.9 (Afanas'ev and Stesmans, 2000)."], "quench_ps": 14.4, "partly_crystallised": false, "density_g_cm3": 2.739, "optical_permittivity_zz": 2.323, "gap_ev": {"r2scan": 5.092, "hse06": 6.117, "dielectric_dependent_pbe0": 8.596, "dielectric_dependent_pbe0_with_vibrations": 8.277}, "cations": {"B": {"anions_around": 3.0, "median_bond_angstrom": 1.375}, "Ba": {"anions_around": 6.7, "median_bond_angstrom": 2.765}}, "largest_force_left_ev_angstrom": 0.208, "structure_from_learned_potential": {"lattice_angstrom": [[12.276, 0.0, 0.0], [0.0, 12.276, 0.0], [0.0, 0.0, 12.276]], "sites_fractional": [["O", 0.6771, 0.0702, 0.2402], ["O", 0.1281, 0.2465, 0.1831], ["Ba", 0.6449, 0.2739, 0.3401], ["O", 0.3986, 0.0496, 0.2103], ["O", 0.5185, 0.8054, 0.9543], ["B", 0.1018, 0.9788, 0.6045], ["B", 0.3697, 0.7556, 0.2], ["O", 0.4108, 0.321, 0.0426], ["O", 0.5688, 0.574, 0.1583], ["Ba", 0.333, 0.1956, 0.8695], ["O", 0.9414, 0.2441, 0.141], ["O", 0.4094, 0.0443, 0.0126], ["B", 0.6581, 0.5943, 0.4079], ["O", 0.825, 0.1844, 0.9884], ["B", 0.198, 0.061, 0.4515], ["O", 0.0289, 0.6898, 0.9172], ["B", 0.9381, 0.6897, 0.5849], ["O", 0.8563, 0.0041, 0.0307], ["O", 0.2604, 0.148, 0.4767], ["B", 0.8608, 0.0801, 0.9374], ["B", 0.6514, 0.0053, 0.3198], ["Ba", 0.9243, 0.6737, 0.2801], ["B", 0.3624, 0.0767, 0.1035], ["B", 0.7442, 0.3904, 0.1305], ["B", 0.2378, 0.2275, 0.1649], ["O", 0.7011, 0.0166, 0.4273], ["O", 0.5752, 0.9207, 0.322], ["O", 0.9807, 0.8482, 0.8157], ["B", 0.8959, 0.9335, 0.2643], ["O", 0.0117, 0.376, 0.4501], ["Ba", 0.4708, 0.0199, 0.5384], ["O", 0.8393, 0.6767, 0.6354], ["O", 0.059, 0.4662, 0.7409], ["B", 0.482, 0.8208, 0.0559], ["O", 0.2139, 0.5735, 0.3645], ["B", 0.5159, 0.8738, 0.2418], ["Ba", 0.2375, 0.6254, 0.995], ["O", 0.8786, 0.5906, 0.9776], ["O", 0.5676, 0.3731, 0.7456], ["O", 0.2703, 0.1441, 0.0992], ["B", 0.0719, 0.9622, 0.3282], ["B", 0.8872, 0.905, 0.0607], ["B", 0.5714, 0.2888, 0.8027], ["B", 0.9745, 0.7867, 0.9074], ["O", 0.6772, 0.994, 0.7019], ["B", 0.1329, 0.5226, 0.699], ["O", 0.1487, 0.0441, 0.3553], ["O", 0.5645, 0.2029, 0.8586], ["O", 0.7053, 0.4451, 0.2179], ["O", 0.2097, 0.5777, 0.6579], ["B", 0.7654, 0.0374, 0.7535], ["O", 0.858, 0.9597, 0.5299], ["B", 0.0526, 0.1363, 0.9287], ["B", 0.4551, 0.1341, 0.2608], ["B", 0.3881, 0.4208, 0.9958], ["O", 0.6933, 0.6181, 0.306], ["O", 0.9708, 0.6623, 0.4863], ["O", 0.7727, 0.047, 0.862], ["O", 0.7602, 0.6112, 0.1296], ["O", 0.3752, 0.6993, 0.8652], ["B", 0.6764, 0.5631, 0.2034], ["B", 0.6349, 0.7098, 0.7505], ["O", 0.4105, 0.5931, 0.3493], ["B", 0.7405, 0.6486, 0.594], ["O", 0.8507, 0.0784, 0.6868], ["O", 0.0167, 0.742, 0.6527], ["O", 0.4832, 0.1377, 0.365], ["O", 0.1261, 0.1863, 0.8663], ["O", 0.2938, 0.6797, 0.2258], ["O", 0.4281, 0.8119, 0.2757], ["B", 0.9029, 0.029, 0.6036], ["O", 0.3475, 0.1412, 0.6551], ["O", 0.9182, 0.8207, 0.996], ["O", 0.0822, 0.8566, 0.3463], ["B", 0.9153, 0.3419, 0.4519], ["B", 0.477, 0.7276, 0.8802], ["O", 0.4779, 0.4065, 0.2073], ["O", 0.7552, 0.2792, 0.138], ["B", 0.2717, 0.188, 0.5933], ["O", 0.9614, 0.092, 0.8811], ["O", 0.7773, 0.4414, 0.0375], ["O", 0.881, 0.8756, 0.1705], ["O", 0.5578, 0.6719, 0.8205], ["Ba", 0.6189, 0.0798, 0.0323], ["B", 0.4227, 0.3109, 0.1615], ["B", 0.0445, 0.2038, 0.1208], ["O", 0.0619, 0.13, 0.0416], ["B", 0.49, 0.4986, 0.1458], ["B", 0.0303, 0.8281, 0.7198], ["B", 0.8032, 0.5508, 0.0476], ["B", 0.8456, 0.231, 0.085], ["O", 0.0149, 0.0499, 0.5929], ["O", 0.4004, 0.4651, 0.4983], ["O", 0.978, 0.0072, 0.2789], ["Ba", 0.4244, 0.5258, 0.7132], ["B", 0.4564, 0.5262, 0.4301], ["O", 0.1882, 0.9817, 0.5355], ["O", 0.4897, 0.216, 0.1867], ["B", 0.796, 0.9609, 0.4375], ["O", 0.7297, 0.6332, 0.4853], ["O", 0.5712, 0.5313, 0.4368], ["O", 0.3844, 0.775, 0.0905], ["O", 0.2033, 0.2702, 0.6154], ["O", 0.034, 0.6129, 0.0974], ["B", 0.9805, 0.6281, 0.0058], ["Ba", 0.1708, 0.7322, 0.4935], ["O", 0.1064, 0.9033, 0.6847], ["O", 0.3374, 0.433, 0.9007], ["O", 0.83, 0.8996, 0.3489], ["B", 0.6277, 0.8903, 0.7054], ["O", 0.5352, 0.8705, 0.655], ["O", 0.418, 0.5136, 0.0579], ["B", 0.3039, 0.6093, 0.3174], ["Ba", 0.0178, 0.2623, 0.7082], ["Ba", 0.2237, 0.3677, 0.4152], ["O", 0.6541, 0.6402, 0.6641], ["O", 0.8205, 0.3044, 0.4619], ["O", 0.6854, 0.8089, 0.7605], ["O", 0.3104, 0.2986, 0.2116], ["O", 0.5457, 0.8743, 0.1328]]}, "structure_after_r2scan": {"lattice_angstrom": [[12.193, -0.427, -0.218], [-0.427, 12.495, -0.983], [-0.218, -0.983, 11.74]], "sites_fractional": [["O", 0.6832, 0.1073, 0.2373], ["O", 0.1212, 0.2179, 0.2088], ["Ba", 0.652, 0.3187, 0.3417], ["O", 0.3986, 0.0471, 0.2394], ["O", 0.5063, 0.794, 0.9454], ["B", 0.1094, 0.0093, 0.634], ["B", 0.3928, 0.7576, 0.2186], ["O", 0.3728, 0.2861, 0.0417], ["O", 0.5512, 0.5586, 0.1467], ["Ba", 0.2962, 0.1054, 0.8862], ["O", 0.9383, 0.2341, 0.1534], ["O", 0.3856, 0.9887, 0.0329], ["B", 0.6675, 0.6149, 0.409], ["O", 0.8099, 0.1612, 0.989], ["B", 0.188, 0.0619, 0.4576], ["O", 0.0403, 0.707, 0.9648], ["B", 0.9686, 0.7127, 0.5931], ["O", 0.8113, 0.9765, 0.9987], ["O", 0.2374, 0.1634, 0.4891], ["B", 0.832, 0.0548, 0.9182], ["B", 0.6851, 0.0442, 0.3148], ["Ba", 0.9107, 0.677, 0.2982], ["B", 0.3488, 0.0419, 0.1282], ["B", 0.7544, 0.4044, 0.118], ["B", 0.2294, 0.1968, 0.1872], ["O", 0.7686, 0.0525, 0.4031], ["O", 0.6015, 0.9645, 0.331], ["O", 0.0995, 0.8306, 0.8478], ["B", 0.8987, 0.9086, 0.2191], ["O", 0.0173, 0.3644, 0.5548], ["Ba", 0.4708, 0.0677, 0.5394], ["O", 0.8738, 0.694, 0.6502], ["O", 0.1303, 0.539, 0.7936], ["B", 0.4827, 0.8129, 0.0578], ["O", 0.2317, 0.5653, 0.3571], ["B", 0.5382, 0.8945, 0.253], ["Ba", 0.2259, 0.6039, 0.0121], ["O", 0.8663, 0.6102, 0.9687], ["O", 0.5398, 0.2931, 0.7194], ["O", 0.2549, 0.1015, 0.1236], ["B", 0.0775, 0.9369, 0.3097], ["B", 0.8683, 0.8904, 0.0083], ["B", 0.529, 0.2283, 0.7901], ["B", 0.0168, 0.79, 0.9103], ["O", 0.643, 0.9941, 0.6511], ["B", 0.1736, 0.5715, 0.7084], ["O", 0.1576, 0.0232, 0.3477], ["O", 0.5163, 0.1594, 0.8564], ["O", 0.705, 0.4649, 0.2052], ["O", 0.2215, 0.5952, 0.6221], ["B", 0.7381, 0.0311, 0.7167], ["O", 0.8962, 0.9597, 0.5014], ["B", 0.0252, 0.1109, 0.9286], ["B", 0.4581, 0.1468, 0.2736], ["B", 0.3394, 0.378, 0.0025], ["O", 0.6802, 0.6409, 0.3031], ["O", 0.9996, 0.6616, 0.4943], ["O", 0.7403, 0.0315, 0.8306], ["O", 0.7357, 0.6191, 0.1125], ["O", 0.3701, 0.6455, 0.8678], ["B", 0.6628, 0.571, 0.191], ["B", 0.6154, 0.7161, 0.7159], ["O", 0.4308, 0.5982, 0.361], ["B", 0.7706, 0.6649, 0.6037], ["O", 0.8271, 0.0739, 0.6631], ["O", 0.0398, 0.8028, 0.6477], ["O", 0.4951, 0.1831, 0.3807], ["O", 0.1016, 0.172, 0.8852], ["O", 0.3148, 0.6878, 0.2514], ["O", 0.4583, 0.8295, 0.2949], ["B", 0.9106, 0.0345, 0.602], ["O", 0.3161, 0.1542, 0.6765], ["O", 0.9217, 0.8402, 0.917], ["O", 0.079, 0.8372, 0.332], ["B", 0.9239, 0.3792, 0.5121], ["B", 0.4615, 0.7059, 0.8629], ["O", 0.4741, 0.3942, 0.2065], ["O", 0.767, 0.3001, 0.1317], ["B", 0.2727, 0.2154, 0.6066], ["O", 0.9354, 0.0574, 0.8675], ["O", 0.7914, 0.4469, 0.0249], ["O", 0.8711, 0.8523, 0.1127], ["O", 0.5287, 0.6761, 0.7703], ["Ba", 0.6016, 0.0581, 0.0236], ["B", 0.4092, 0.2917, 0.164], ["B", 0.0319, 0.1788, 0.135], ["O", 0.0367, 0.0981, 0.0452], ["B", 0.4725, 0.4779, 0.145], ["B", 0.0865, 0.8646, 0.7451], ["B", 0.7949, 0.5595, 0.0342], ["B", 0.8422, 0.2263, 0.0874], ["O", 0.0187, 0.0686, 0.6366], ["O", 0.4191, 0.4645, 0.4897], ["O", 0.9938, 0.9727, 0.2435], ["Ba", 0.4178, 0.4668, 0.7141], ["B", 0.4743, 0.5309, 0.4322], ["O", 0.1733, 0.9941, 0.5412], ["O", 0.4781, 0.2039, 0.1799], ["B", 0.8311, 0.9684, 0.4072], ["O", 0.7512, 0.6629, 0.4876], ["O", 0.5912, 0.5409, 0.4402], ["O", 0.3964, 0.7576, 0.1019], ["O", 0.2549, 0.3219, 0.6292], ["O", 0.0102, 0.6032, 0.1115], ["B", 0.97, 0.6387, 0.02], ["Ba", 0.1986, 0.7544, 0.4852], ["O", 0.1386, 0.9619, 0.7283], ["O", 0.2748, 0.3809, 0.9099], ["O", 0.8332, 0.8894, 0.3088], ["B", 0.5741, 0.8972, 0.6572], ["O", 0.4714, 0.8886, 0.6186], ["O", 0.3824, 0.4779, 0.0683], ["B", 0.3243, 0.6086, 0.3251], ["Ba", 0.092, 0.3232, 0.7694], ["Ba", 0.2107, 0.3828, 0.4268], ["O", 0.6877, 0.6422, 0.6738], ["O", 0.8319, 0.3923, 0.4684], ["O", 0.6344, 0.8201, 0.6988], ["O", 0.3063, 0.2797, 0.2294], ["O", 0.5557, 0.8796, 0.1361]]}, "run_times": ["r²SCAN and HSE06 on the channel in our DFT code, 2 runs (3 to 12 atoms): 24 to 45 s each on 16 vCPUs (AMD EPYC, Intel Xeon).", "melt, quench and vibrations of the glass with PET-MAD, 6 runs (120 atoms): 1,248 to 2,331 s each on 4 vCPUs (AMD EPYC, Intel Xeon).", "r²SCAN relaxation of the glass in our DFT code, 6 runs (120 atoms): 449 to 1,392 s each on 16 vCPUs (AMD EPYC, Intel Xeon).", "levels of the glass in our DFT code, once with HSE06 and twice with dielectric-dependent PBE0, 6 runs (120 atoms): 232 to 1,377 s each on 16 vCPUs (AMD EPYC, Intel Xeon).", "melt and quench of the film with PET-MAD, 16 runs (156 atoms): 1,257 to 3,129 s each on 4 vCPUs (AMD EPYC, Intel Xeon).", "relaxation of the sheet on the film with PET-MAD and D3, 16 runs (192 atoms): 306 to 1,503 s each on 4 vCPUs (AMD EPYC, Intel Xeon).", "r²SCAN+rVV10 relaxation of the stack in our DFT code, 16 runs (192 atoms): 70 to 248 s each on 16 vCPUs (AMD EPYC, Intel Xeon)."]}